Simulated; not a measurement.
{"about": "The threshold displacement energy is the least kinetic energy that one atom of a crystal has to be given for a defect to be left behind. It decides which ions and electrons damage the crystal in plasma etching, ion implantation and electron microscopy, and it depends strongly on the direction of the kick.", "case": "Te, bonded to 3 Sb, in Sb2Te3 (tetradymite structure), kicked in one direction (random direction 1, along [0.93 −1 0.07 0.06], 19° from pointing at a bonded neighbour)", "series": ["Displacing Te, bonded to 3 Sb, in Sb2Te3 (tetradymite structure), as the kick's direction (indexed in hexagonal axes) changes", "Displacing an atom X, bonded to 3 A, in crystals A2X3 of the tetradymite structure, with the kick's direction fixed (random direction 1, along [0.93 −1 0.07 0.06], 19° from pointing at a bonded neighbour), as the crystal changes"], "method": "Born–Oppenheimer molecular dynamics in r²SCAN, in VASP (plane waves to 300 eV, the PAW files Sb, Te, one mean-value k-point, no spin, and Gaussian smearing of 0.1 eV), in a cell of 140 atoms at the lattice constants of r²SCAN+rVV10. One atom of the relaxed crystal is given the kick, and our own velocity Verlet integrator moves the atoms on VASP's forces. Friction on the half of the atoms that lie farthest from the kick stands in for the rest of the crystal. A trajectory ends once every atom is back on a site of its own element, though not necessarily its first one, or once the damage has stopped changing. What is left is then relaxed, and counts as damage if an atom is still out of place and the cell lies over 0.5 eV above the perfect one. The kick is raised in strides of 20%, or more while no atom gets far, and the first stride that leaves damage is halved. Where an atom first went over 1.8 bonds and came back, at under two thirds of the threshold, the kicks 9.5% on either side are tried too. This is the bulk crystal, in which the next layer stops an atom that would leave a monolayer.", "limits": "The nuclei are classical and start at rest, with no thermal or zero-point motion, which would blur the threshold. The electrons stay in their lowest state without spin, so excited states and doping play no part. The cell as a whole is neutral, though a vacancy and an interstitial in it can take opposite charges. Damage counts as lasting if it's still there at the end, however small the barrier to its healing, so much of it may not survive at room temperature. A stronger kick doesn't always leave more damage, and a narrow window of damage can be missed between the kicks that were tried, or below them.", "tests_of_the_method": "The cell's size, the friction and the rules for ending a trajectory were tested without DFT, on 180 thresholds in eight classical models of Si, diamond, SiC, GaN, CdTe, quartz and MgO, against longer runs in cells of about 4,000 atoms with no friction, and with the damage relaxed in both. Of the thresholds for any damage, 60% were the same and 86% within 20%, but 8% differed by over a factor of 1.5, and those for a vacancy and an interstitial did about as well. In the same models a search in steps of 9.5% found a lower window of damage in a tenth of the cases, a median 30% lower. The PAW files' errors at short range are from two free atoms' energy in r²SCAN, in VASP at 400 eV, less that with all electrons, in PySCF. Of 24 relaxed vacancy–interstitial pairs that were drawn at random (in Al2O3, AlN, GaAs, Ge, MgO, Si3N4, SiC, SiGe, SiO2), and run for 0.5 ps at about 250 K, 24 lasted. ", "lab_check": "In crystals of this sort these thresholds haven't been checked against measurements. In oxides, the same method's least thresholds for O came out 60% and 72% under two measured ones.", "crystal_in_r²SCAN": {"name": "Sb2Te3 (tetradymite structure)", "axes_in_which_directions_are_indexed_Å": {"a": [4.286, 0.0, 0.0], "b": [-2.143, 3.712, 0.0], "c": [0.0, 0.0, 31.085]}, "volume_per_atom_Å³": 32.96, "masses_Da": {"Sb": 121.76, "Te": 127.6}, "shortest_distance_between_the_supercell's_images_Å": 17.2, "the_struck_atom's_bonds_Å": {"Sb": [2.99, 3.0, 3.01]}, "note": "The cell, and so its axes and volume, are r²SCAN+rVV10's.", "the_struck_atom's_Bader_charge": -0.34, "mean_Bader_charges": {"Sb": 0.59, "Te": -0.39}}, "direction": {"name": "random direction 1, along [0.93 −1 0.07 0.06], 19° from pointing at a bonded neighbour", "unit_vector": [0.802, -0.534, 0.267], "atoms_near_its_line": [{"element": "Sb", "ahead_Å": 2.84, "aside_Å": 0.99}, {"element": "Te", "ahead_Å": 3.44, "aside_Å": 2.56}, {"element": "Te", "ahead_Å": 3.7, "aside_Å": 2.16}]}, "threshold_displacement_energy_in_r²SCAN": {"for_any_lasting_damage": {"eV": 18.0, "between_eV": [17.2, 18.8]}, "for_a_vacancy_and_an_interstitial": {"eV": 18.0, "between_eV": [17.2, 18.8]}, "about": "Each is the middle of the two kicks that it lies between. The second needs an empty site: one that is left over when as many sites as possible are each given an atom of their own, within 0.8 of their shortest bond, or 0.65 for an atom of another element that has a nearer site. The second is usually sought up to three times the first, or 153 eV. The first also counts switched bonds and swapped atoms, if they cost over 0.5 eV. Either counts damage among any of the crystal's elements, and not only the struck one."}, "kicks_tried_in_r²SCAN": [{"kick_eV": 6.91, "outcome": "no damage: the crystal healed", "farthest_move_of_the_struck_atom_Å": 1.38, "most_kinetic_energy_of_another_atom_eV": 3.2, "fs": 254, "steps": 42, "drift_in_energy_as_percent_of_the_kick": -0.5}, {"kick_eV": 9.95, "outcome": "no damage: the crystal healed", "farthest_move_of_the_struck_atom_Å": 1.91, "most_kinetic_energy_of_another_atom_eV": 4.8, "fs": 347, "steps": 59, "drift_in_energy_as_percent_of_the_kick": -0.6}, {"kick_eV": 14.3, "outcome": "no damage: the crystal healed", "farthest_move_of_the_struck_atom_Å": 2.99, "most_kinetic_energy_of_another_atom_eV": 7.2, "fs": 540, "steps": 92, "drift_in_energy_as_percent_of_the_kick": -0.5}, {"kick_eV": 17.2, "outcome": "no damage: the crystal healed", "farthest_move_of_the_struck_atom_Å": 3.39, "most_kinetic_energy_of_another_atom_eV": 8.8, "fs": 667, "steps": 112, "drift_in_energy_as_percent_of_the_kick": -0.8}, {"kick_eV": 18.8, "outcome": "damage (empty sites: 1 Te; atoms between sites or sharing one: 2 Te)", "farthest_move_of_the_struck_atom_Å": 4.49, "most_kinetic_energy_of_another_atom_eV": 9.6, "stored_energy_eV": 3.43, "fs": 1231, "steps": 189, "drift_in_energy_as_percent_of_the_kick": -0.9}, {"kick_eV": 20.6, "outcome": "damage (empty sites: 1 Sb and 1 Te; atoms between sites or sharing one: 1 Sb and 2 Te)", "farthest_move_of_the_struck_atom_Å": 5.4, "most_kinetic_energy_of_another_atom_eV": 10.6, "stored_energy_eV": 4.48, "fs": 866, "steps": 142, "drift_in_energy_as_percent_of_the_kick": -0.6}], "course_of_the_weakest_damaging_kick_in_r²SCAN": {"kick_eV": 18.8, "columns": ["fs", "the struck atom's distance from its site, Å", "its kinetic energy, eV", "the cell's potential energy, eV"], "rows": [[7.22, 0.38, 18.42, 0.38], [11.51, 0.61, 17.56, 1.21], [15.92, 0.83, 15.78, 2.9], [23.21, 1.16, 10.54, 7.14], [36.42, 1.54, 4.36, 6.15], [54.32, 1.83, 3.88, 6.54], [78.15, 2.21, 3.36, 7.3], [116.8, 2.81, 2.2, 9.21], [176.03, 3.45, 0.3, 9.68], [263.9, 3.78, 0.47, 11.27], [391.4, 4.22, 0.07, 9.9], [586.4, 4.11, 0.49, 8.21], [886.4, 4.44, 0.08, 6.14]], "highest_potential_energy": {"eV": 11.28, "as_percent_of_the_kick": 60, "fs": 256.4, "the_struck_atom's_distance_from_its_site_Å": 3.75}, "most_kinetic_energy_of_another_atom": {"element": "Sb", "eV": 9.59, "fs": 42.5}, "closest_approaches_Å": {"Sb–Sb": 2.93, "Sb–Te": 2.01, "Te–Te": 2.53}, "error_of_the_PAW_files_for_two_free_atoms_that_close_as_percent_of_the_kick": {"Sb–Te": 0.2}}, "what_it_leaves_in_r²SCAN": {"kick_eV": 18.8, "the_struck_atom_ends": "sharing a site of Te with an atom of Te, 4.4 Å from its start", "empty_sites": [{"element": "Te", "from_the_struck_atom's_site_Å": 0.0}], "atoms_out_of_place": 2, "those_atoms": [{"atom": "the struck Te (number 3)", "moved_Å": 4.35, "nearest_site": "Te", "from_that_site_Å": 1.64, "from_the_nearest_empty_site_or_its_periodic_image_Å": 4.35, "shares_that_site_with_number": 29, "neighbours_Å": [["Te", 2.73], ["Sb", 2.83], ["Te", 3.12], ["Te", 3.19]]}, {"atom": "another Te (number 29)", "moved_Å": 1.19, "nearest_site": "Te", "from_that_site_Å": 1.19, "from_the_nearest_empty_site_or_its_periodic_image_Å": 6.8, "shares_that_site_with_number": 3, "neighbours_Å": [["Te", 2.73], ["Sb", 2.94], ["Sb", 3.01], ["Te", 3.4], ["Te", 3.43]]}], "atoms_that_took_a_like_atom's_site": 0, "stored_energy_eV": 3.43, "stored_as_percent_of_the_kick": 18}, "energies_by_method": {"about": "Single points in VASP, without spin, on the r²SCAN structures from the kick of 18.8 eV, each less the perfect cell's energy in the same method. They show how far the methods agree on the energies behind the threshold, and aren't thresholds themselves.", "potential_energy_of_its_highest_frame": {"r²SCAN": {"eV": 11.28}, "PBEsol": {"eV": 9.99, "percent_over_r²SCAN": -11.4}, "RPBE": {"eV": 10.89, "percent_over_r²SCAN": -3.4}, "HSE06": {"eV": 10.59, "percent_over_r²SCAN": -6.0}, "with_other_settings": {"r²SCAN on four k-points": {"eV": 11.18, "percent_over_r²SCAN": -0.9}, "r²SCAN at 500 eV, with the PAW files Sb_d_GW, Te_GW": {"eV": 11.18, "percent_over_r²SCAN": -0.9}}, "the_methods_agree_on_its_sign": true}, "energy_stored_in_the_relaxed_damage": {"r²SCAN": {"eV": 3.43}, "PBEsol": {"eV": 2.86, "percent_over_r²SCAN": -16.6}, "RPBE": {"eV": 3.3, "percent_over_r²SCAN": -3.8}, "HSE06": {"eV": 3.05, "percent_over_r²SCAN": -11.1}, "with_other_settings": {"r²SCAN on four k-points": {"eV": 3.39, "percent_over_r²SCAN": -1.0}, "r²SCAN at 500 eV, with the PAW files Sb_d_GW, Te_GW": {"eV": 3.41, "percent_over_r²SCAN": -0.5}}, "the_methods_agree_on_its_sign": true}, "spin": "In r²SCAN, a start from parallel moments on the atoms around the damage finds no lower state with spin."}, "projectiles_from_r²SCAN's_threshold_for_any_damage": {"about": "The least energy with which each could hand a free atom of this element 18.0 eV, in one head-on collision. These aren't a real ion's thresholds: it loses energy on its way in and pushes on several atoms at once, but in a compound can hand on more by way of another element's atom.", "ions_eV": {"H": 579.0, "He": 153.0, "B": 62.5, "F": 39.9, "Ar": 24.8, "As": 19.3, "Xe": 18.0}, "electron_keV": 643.0}, "structures": {"about": "Lengths are in Å, positions are Cartesian, and atoms are counted from 0.", "primitive_cell": {"symbols": ["Sb", "Sb", "Te", "Te", "Te"], "cell": [[2.1429, 1.2372, 10.3616], [-2.1429, 1.2372, 10.3616], [0.0, -2.4744, 10.3616]], "positions": [[0.0, 0.0, 12.3389], [0.0, 0.0, 18.7458], [0.0, 0.0, 0.0], [0.0, 0.0, 6.6796], [0.0, 0.0, 24.4051]]}, "struck_atom_of_the_primitive_cell": 3, "supercell_in_primitive_vectors": [[-4, 1, 2], [0, 3, -4], [0, -4, 3]], "struck_atom_of_the_supercell": {"number": 3, "starts_at": [-2.148, -13.604, -14.039]}, "supercell_after_the_kick_of_18.8_eV": {"symbols": ["Sb", "Sb", "Te", "Te", "Te", "Sb", "Sb", "Te", "Te", "Te", "Sb", "Sb", "Te", "Te", "Te", "Sb", "Sb", "Te", "Te", "Te", "Sb", "Sb", "Te", "Te", "Te", "Sb", "Sb", "Te", "Te", "Te", "Sb", "Sb", "Te", "Te", "Te", "Sb", "Sb", "Te", "Te", "Te", "Sb", "Sb", "Te", "Te", "Te", "Sb", "Sb", "Te", "Te", "Te", "Sb", "Sb", "Te", "Te", "Te", "Sb", "Sb", "Te", "Te", "Te", "Sb", "Sb", "Te", "Te", "Te", "Sb", "Sb", "Te", "Te", "Te", "Sb", "Sb", "Te", "Te", "Te", "Sb", "Sb", "Te", "Te", "Te", "Sb", "Sb", "Te", "Te", "Te", "Sb", "Sb", "Te", "Te", "Te", "Sb", "Sb", "Te", "Te", "Te", "Sb", "Sb", "Te", "Te", "Te", "Sb", "Sb", "Te", "Te", "Te", "Sb", "Sb", "Te", "Te", "Te", "Sb", "Sb", "Te", "Te", "Te", "Sb", "Sb", "Te", "Te", "Te", "Sb", "Sb", "Te", "Te", "Te", "Sb", "Sb", "Te", "Te", "Te", "Sb", "Sb", "Te", "Te", "Te", "Sb", "Sb", "Te", "Te", "Te"], "cell": [[-10.7144, -8.6604, -10.3616], [-6.4286, 13.6091, -10.3616], [8.5715, -12.3719, -10.3616]], "positions": [[-2.13, -13.67, -8.33], [-2.16, -13.61, -1.96], [-2.31, -13.52, -20.85], [1.26, -14.85, -16.45], [-2.4, -13.44, 3.59], [-4.25, -10.05, -8.45], [-4.28, -9.88, -2.0], [-4.37, -9.82, -20.83], [-4.25, -10.01, -14.05], [-4.33, -9.87, 3.65], [-6.42, -6.4, -8.55], [-6.42, -6.21, -1.89], [-6.47, -6.17, -20.72], [-6.47, -6.22, -14.06], [-6.47, -6.19, 3.69], [-6.48, -8.63, 1.98], [-6.45, -8.7, 8.29], [-6.42, -8.79, -10.44], [-6.4, -8.56, -3.7], [-6.36, -8.81, 13.89], [-8.85, -2.32, -8.46], [-8.7, -2.47, -1.89], [-8.6, -2.51, -20.69], [-8.6, -2.48, -14.04], [-8.57, -2.49, 3.73], [-8.59, -4.97, 2.01], [-8.59, -4.95, 8.38], [-8.58, -4.94, -10.34], [-8.59, -4.89, -3.58], [-7.61, -5.66, 14.13], [-10.88, 1.36, -8.45], [-10.72, 1.23, -1.9], [-10.7, 1.14, -20.74], [-10.71, 1.28, -14.07], [-10.7, 1.21, 3.68], [-2.07, -6.21, -8.46], [-2.08, -6.19, -1.85], [-2.12, -6.2, -20.68], [-2.15, -6.21, -14.11], [-2.11, -6.22, 3.71], [-2.08, -8.65, 2.0], [-2.12, -8.65, 8.31], [-2.13, -8.75, -10.47], [-2.12, -8.61, -3.64], [-2.14, -8.62, 14.03], [-4.12, -2.54, -8.52], [-4.2, -2.47, -1.77], [-4.32, -2.46, -20.66], [-4.34, -2.46, -14.05], [-4.28, -2.48, 3.72], [-4.3, -4.93, 1.97], [-4.3, -4.96, 8.31], [-4.26, -5.02, -10.47], [-4.2, -4.94, -3.45], [-4.12, -4.95, 13.92], [-6.44, 1.27, -8.39], [-6.4, 1.29, -1.81], [-6.43, 1.24, -20.62], [-6.45, 1.25, -14.03], [-6.43, 1.28, 3.72], [-6.42, -1.22, 2.04], [-6.47, -1.25, 8.4], [-6.44, -1.28, -10.38], [-6.39, -1.16, -3.33], [-6.43, -1.34, 13.99], [-8.54, 2.46, 2.0], [-8.59, 2.46, 8.39], [-8.59, 2.48, -10.38], [-8.56, 2.42, -3.61], [-8.54, 2.42, 14.05], [2.23, -8.64, 1.9], [2.14, -8.64, 8.35], [2.13, -8.57, -10.31], [2.14, -8.64, -3.68], [2.1, -8.59, 14.04], [0.1, -2.45, -8.45], [0.06, -2.51, -1.95], [0.05, -2.49, -20.61], [-0.04, -2.43, -14.12], [0.02, -2.48, 3.72], [0.04, -4.99, 2.05], [0.0, -4.9, 8.28], [0.01, -4.94, -10.43], [0.03, -4.96, -3.62], [0.01, -4.9, 14.01], [-2.16, 1.21, -8.35], [-2.13, 1.23, -1.97], [-2.12, 1.28, -20.61], [-2.21, 1.27, -14.06], [-2.15, 1.28, 3.7], [-2.13, -1.21, 2.06], [-2.17, -1.19, 8.29], [-2.11, -1.24, -10.43], [-2.15, -1.28, -3.6], [-2.14, -1.28, 14.05], [-4.3, 2.53, 2.01], [-4.27, 2.49, 8.37], [-4.29, 2.45, -10.34], [-4.3, 2.44, -3.64], [-4.29, 2.41, 14.07], [-6.45, 6.22, 1.94], [-6.34, 6.16, 8.39], [-6.36, 6.16, -10.28], [-6.43, 6.19, -3.75], [-6.37, 6.15, 14.07], [6.43, -8.73, 2.03], [6.41, -8.65, 8.38], [6.4, -8.65, -10.37], [6.45, -8.62, -3.68], [6.26, -8.57, 13.95], [4.32, -4.99, 2.02], [4.26, -4.9, 8.3], [4.22, -4.89, -10.46], [4.38, -5.03, -3.67], [4.22, -4.92, 13.98], [2.14, -1.27, 1.98], [2.12, -1.2, 8.3], [2.15, -1.18, -10.48], [2.14, -1.28, -3.65], [2.12, -1.26, 14.03], [-0.03, 2.49, 1.95], [-0.01, 2.46, 8.37], [-0.04, 2.46, -10.36], [-0.01, 2.45, -3.66], [0.0, 2.42, 14.09], [-0.04, 0.0, 12.34], [0.0, -0.02, 18.77], [0.0, 0.0, 0.05], [-0.03, 0.06, 6.6], [0.02, 0.02, 24.37], [-2.27, 6.22, 1.91], [-1.85, 6.23, 8.27], [-2.08, 6.18, -10.34], [-2.15, 6.17, -3.71], [-2.13, 6.13, 14.1], [-4.33, 9.93, 1.91], [-4.25, 9.79, 8.36], [-4.25, 9.87, -10.32], [-4.33, 9.97, -3.78], [-4.25, 9.88, 14.04]]}}, "run_times": ["r²SCAN+rVV10 relaxation of the crystal's own cell in VASP (5 atoms): 5,179 s on 16 vCPUs (AMD EPYC).", "r²SCAN relaxation in VASP (140 atoms): 598 s on 32 vCPUs (AMD EPYC).", "a leg of a r²SCAN trajectory in VASP, 12 runs (140 atoms): 581 to 3,729 s each on 32 vCPUs (AMD EPYC, Intel Xeon).", "r²SCAN relaxation after a trajectory, in VASP, 2 runs (140 atoms): 731 to 832 s each on 32 vCPUs (AMD EPYC, Intel Xeon).", "single points in VASP (r²SCAN, PBEsol, RPBE), 3 runs (140 atoms): 188 to 446 s each on 32 vCPUs (AMD EPYC).", "single point in VASP (r²SCAN), 7 runs (140 atoms): 376 to 3,267 s each on 32 vCPUs (AMD EPYC, Intel Xeon).", "single points in VASP (r²SCAN, HSE06), 3 runs (140 atoms): 3,832 to 4,995 s each on 32 vCPUs (AMD EPYC).", "r²SCAN single point in VASP, with Bader's charges by critic2 (140 atoms): 302 s on 32 vCPUs (Intel Xeon)."]}